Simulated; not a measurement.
{"formula": "LaZr3F15", "space_group": "R3m", "property": "refractive index and optical absorption", "method": {"name": "r²SCAN by independent particles, moved to HSE06's gap, without excitons, local fields, phonons or spin–orbit coupling", "program": "dft", "known_error": "In our tests on 54 crystals with direct gaps over 1.2 eV, it missed the refractive index measured below the gap by 3% on average, while Abbe numbers were about a quarter too high, and absorption near the edge was often only half the measured."}, "notes": ["r²SCAN misplaces the f levels of La, so the transitions from or to them are unreliable.", "The onsets rest on HSE06's gap, which is too narrow in such halides, and leave out excitons, which lower a real edge and so take back part of that error. In our tests on five, that gap lay from 1.5 eV under the measured edge of absorption to 0.3 above it.", "Coordinates of k are in the reciprocal axes of the conventional cell.", "The remaining notes are on the crystal's structure and ground state.", "The gap of a halide in r²SCAN is typically 25 to 35% too narrow, by our tests."], "structure": {"cell": {"a": 12.407, "c": 6.213}, "sites": [["La", "3a", 0, 0, 0.0217], ["Zr", "9b", 0.1442, 0.8558, 0.5161], ["F", "9b", 0.0741, 0.9259, 0.3107], ["F", "9b", 0.0801, 0.9199, 0.755], ["F", "9b", 0.2189, 0.7811, 0.7028], ["F", "18c", 0.0802, 0.3746, 0.2954]], "relaxed_in": "r²SCAN", "starting_structure": "a calculated one from the Open Quantum Materials Database"}, "values": {"refractive_index_at_long_wavelengths": 1.53, "electronic_permittivity": 2.35, "refractive_index_at_589_nm": 1.54, "refractive_index_at_589_nm_by_polarisation": {"across c": 1.54, "along c": 1.55}, "birefringence_at_long_wavelengths": 0.016, "birefringence_at_589_nm": 0.017, "abbe_number": 75, "onset_of_direct_absorption_at_1_per_μm_eV": 8.34, "onset_above_band_gap_eV": 0.05, "onset_of_direct_absorption_at_10_per_μm_eV": 8.52, "direct_absorption_at_589_nm_per_μm": 0, "efficiency_of_an_ideal_solar_cell_0.5_μm_thick_by_direct_absorption_percent": 0.0}, "ground_state": {"method": "r²SCAN", "program": "dft", "energy_above_hull_meV_per_atom": 23, "magnetic_order": "none"}, "notes_on_the_results": {"notes": ["Every transition is moved up by 1.59 eV, which makes the least direct gap 8.34 eV, as in HSE06. The band gap in HSE06 is 8.29 eV, and without phonons nothing is absorbed between the two.", "The transition across r²SCAN's least direct gap, at the zone-boundary point k = (0.5, 0, 0.5), is weak: its Kane energy 2|p|²/m is 0.08 eV, as a mean over polarisations (0.05 across c and 0.14 along c). The first transition at that point whose mean Kane energy is 1 eV or more lies 1.34 eV higher.", "Up to 15 eV, the mean ε₂, smoothed, has peaks of 3.0 at 9.7 eV, 2.6 at 11.7 eV and 3.0 at 13.1 eV."]}, "run_times": {"this_property": ["HSE06 single point with band energies (19 atoms, 3×3×3 k-mesh, bands at 5 k-points): 39 s on 16 vCPUs (AMD EPYC).", "r²SCAN single point with independent-particle optics, 2 runs (19 atoms, 80 k-points): 32 s (1 k-point for the optics, 71 empty bands) and 6.0 min (94 empty bands) on 4 vCPUs (AMD EPYC).", "Together these used 37 vCPU-minutes."]}}